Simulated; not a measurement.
{"material": "amorphous SiO₂/largely crystalline HfO₂ with an oxide layer of 75% Ba and 25% Sr", "family": "dipole layers between amorphous silica and largely crystalline hafnia", "design": {"dopant": "Sr", "codopant": "Ba", "share": 75}, "added_cations_1e14_per_cm2": {"Ba": 5.44, "Sr": 1.81}, "method": "Learned potentials made this structure. NEP89 quenched the two films, and PET-MAD relaxed them, and then, with every mass set to 25 u, melted the middle of the stack at 5000 K, held it at 3200 K for 4.5 ps, cooled it to 1400 K in 9 ps and then to 100 K, and relaxed it. r²SCAN at 500 eV (PAW, Γ point, dipole correction) then relaxed it for up to 12 steps, towards 0.12 eV/Å. Atoms tagged 0 stayed where the potentials put them, and those tagged 2 moved as one body. The undoped stacks' and crystalline oxides' values were calculated beforehand in the DFT code, with the same PAW files. A threshold shift is the vacuum step of a blank, which is the same stack with a layer of HfO₂, less this stack's.", "check_against_measurements": "This method missed its check: for six elements, differences between mean shifts were 0.32 V off, where 0.25 was allowed and predicting no change gives 0.44. That supports a large change's direction, and not its size. The other quantities are unchecked. No measured shift was compared for Ba. Measured with Sr alone, in other stacks: the most negative of five caps of unknown dose (Kirsch et al., Applied Physics Letters, 2008), whose shifts were 0.25 to 0.6 V in size (Sivasubramani et al., VLSI Symposium 2007).", "limits": "There is no silicon channel, gate metal or fixed charge, and the layer was put at the interface by hand. The potentials have no explicit long-range electrostatics. PET-MAD's energies favour large dipoles more than r²SCAN's do, so it probably exaggerates differences between layers. The slab's free faces can set its gap. The melt's height is fixed by an assumed volume for each oxide, which the added thickness mostly repeats.", "note": "This is one small glass. Its step scatters from glass to glass by 0.6 to 1.2 V, depending on the layer, so only the mean of many is a prediction. A state's shares are as the DFT code divides it among the atoms, and another division would give other shares.", "zero_of_the_shifts": "The blank only adds HfO₂ to HfO₂, which should shift nothing, yet its vacuum step lies 0.26 ± 0.05 V from that of the stack with no layer, for an unknown cause. So the zero of these shifts is unsure by about that much, and those from the blank were mostly more negative than the measured ones.", "threshold_shift_of_all_cells_V": {"mean": -1.369, "standard_error": 0.078, "cells": 128, "mean_from_the_stack_with_no_layer": -1.104}, "r2SCAN": {"vacuum_step_hafnia_less_silica_eV": 1.401, "slab_gap_eV": 2.566, "highest_filled_state_shares": {"O": 0.93, "Si": 0.0, "Hf": 0.03, "Sr": 0.02, "Ba": 0.01}, "lowest_empty_state_shares": {"O": 0.64, "Si": 0.29, "Hf": 0.0, "Sr": 0.0, "Ba": 0.07}, "threshold_shift_V": -2.901, "largest_force_left_eV_per_angstrom": 0.089, "dopants": {"Ba": {"effective_coordination_number": 5.58, "oxygen_bond_angstrom": 2.715, "share_of_its_oxygens_on_Si": 0.62, "share_of_its_oxygens_on_Hf": 0.44}, "Sr": {"effective_coordination_number": 4.86, "oxygen_bond_angstrom": 2.468, "share_of_its_oxygens_on_Si": 0.33, "share_of_its_oxygens_on_Hf": 0.67}}, "Si_O_Si_bridges": 43, "oxygens_on_one_Si": 10, "O_O_bonds": 0}, "structure_from_the_learned_potentials": {"cell_angstrom": [10.5, 10.5, 29.0], "elements": "O Si O O O O Si O O O Si O O O Si O O Si O Si O Si O O O Si O Si Si O Si Si O O O O Si O O O O O Si O O O O O Si Si Si Si O O O O O O O O Si O O Si Si Si O O Si O Si O O Hf O Hf Hf Hf Hf O Hf O Hf Hf O O Hf O Hf O Hf O Hf O O Hf O O O Hf O Hf O O O O O O O O O O Hf O O O O O O O O O O O Hf Hf Hf O Hf O O Hf O O O O Hf O Hf O Hf O O O O Sr O O Ba O O Ba Ba O Ba Ba Ba O O Sr", "tags": "0101000010011010010001010111010000100011110111101101010110111110100100111122112212211212121122221111122122211221212221111222122111121211122221211111111111111111", "positions_angstrom": [[2.121, 7.28, 5.022], [6.69, 9.005, 9.722], [10.264, 1.556, 7.757], [3.467, 2.656, 14.005], [2.691, 8.242, 7.512], [8.355, 8.876, 6.577], [4.831, 10.38, 5.906], [0.05, 10.174, 5.796], [8.327, 9.916, 12.383], [6.27, 8.581, 8.145], [0.687, 0.964, 6.534], [2.642, 9.313, 10.816], [9.8, 1.117, 10.923], [10.127, 7.461, 5.393], [1.352, 8.314, 11.034], [0.096, 8.623, 7.809], [5.405, 4.219, 6.172], [5.549, 4.55, 9.723], [1.073, 3.748, 7.362], [0.381, 2.865, 8.516], [3.674, 9.359, 5.328], [8.212, 4.278, 8.515], [3.021, 3.514, 5.499], [7.309, 7.766, 10.562], [0.8, 4.905, 5.038], [0.57, 4.813, 15.26], [6.336, 2.077, 17.996], [2.825, 1.307, 13.322], [0.868, 6.426, 5.606], [8.112, 3.819, 7.02], [1.425, 3.586, 5.787], [3.498, 0.993, 8.129], [4.831, 1.484, 5.432], [4.603, 10.494, 7.498], [7.979, 10.061, 9.738], [6.742, 6.724, 6.415], [9.913, 8.779, 6.347], [4.023, 2.496, 7.731], [3.536, 0.884, 9.698], [1.205, 2.597, 9.887], [8.107, 4.096, 13.75], [6.303, 5.476, 10.893], [6.857, 8.356, 6.659], [4.23, 3.981, 10.304], [1.639, 7.46, 12.324], [9.549, 3.562, 9.14], [8.734, 5.809, 11.811], [1.055, 6.288, 7.225], [3.661, 4.14, 14.755], [7.727, 6.204, 10.593], [1.317, 7.613, 8.115], [9.137, 10.11, 11.068], [0.813, 2.128, 5.384], [10.424, 9.105, 10.847], [2.126, 0.716, 7.276], [3.956, 0.585, 12.294], [1.588, 1.802, 12.324], [6.137, 9.443, 5.663], [6.853, 3.574, 9.262], [1.426, 7.308, 9.688], [3.896, 10.309, 10.864], [10.203, 3.557, 11.938], [4.418, 3.963, 16.175], [5.452, 5.758, 6.785], [9.32, 4.615, 12.86], [3.242, 7.932, 5.994], [4.287, 6.706, 6.179], [5.348, 9.61, 10.455], [4.372, 2.923, 6.188], [5.309, 5.519, 8.392], [0.4, 2.219, 11.313], [8.278, 5.803, 9.116], [4.181, 2.13, 19.524], [7.906, 5.801, 18.836], [2.519, 3.4, 21.957], [4.27, 4.815, 22.443], [4.434, 5.425, 17.815], [9.591, 3.005, 19.806], [4.269, 10.062, 22.456], [6.024, 5.927, 22.162], [6.028, 8.642, 19.857], [9.518, 3.397, 21.961], [0.769, 4.812, 22.443], [2.455, 9.02, 19.496], [0.306, 6.01, 16.384], [2.519, 0.675, 22.16], [9.364, 8.687, 19.839], [4.268, 8.688, 23.928], [9.346, 7.885, 16.569], [7.765, 3.439, 23.915], [7.774, 0.719, 18.247], [6.214, 4.622, 18.291], [9.52, 2.146, 23.544], [2.519, 8.649, 21.973], [4.266, 3.443, 23.913], [0.77, 10.06, 22.456], [5.105, 9.332, 15.467], [4.666, 6.647, 16.239], [2.552, 4.505, 18.15], [0.873, 5.688, 18.485], [5.328, 7.2, 18.652], [7.771, 4.812, 22.446], [0.769, 6.247, 23.973], [7.642, 6.47, 16.957], [4.27, 1.004, 23.973], [6.016, 3.402, 21.959], [6.017, 8.65, 21.973], [0.813, 4.791, 20.288], [7.731, 4.516, 20.381], [0.77, 1.002, 23.974], [0.772, 3.441, 23.913], [7.768, 2.006, 20.054], [2.52, 7.394, 23.552], [4.318, 4.629, 20.254], [7.775, 6.246, 23.976], [9.519, 0.669, 22.165], [6.022, 0.675, 22.162], [2.468, 10.011, 17.877], [7.698, 8.36, 15.447], [9.105, 9.424, 17.941], [0.666, 9.574, 20.257], [9.521, 5.925, 22.158], [9.518, 8.646, 21.971], [4.269, 6.248, 23.972], [6.024, 3.115, 19.759], [7.768, 10.06, 22.458], [6.02, 2.15, 23.543], [7.707, 7.381, 20.047], [2.633, 3.287, 19.883], [7.757, 9.901, 20.252], [6.249, 9.617, 18.077], [2.52, 2.151, 23.542], [9.82, 7.085, 18.636], [2.518, 5.927, 22.157], [2.178, 7.178, 18.795], [0.2, 8.796, 15.612], [6.025, 8.111, 16.673], [7.77, 1.001, 23.978], [9.521, 7.393, 23.552], [0.77, 8.688, 23.928], [6.021, 7.396, 23.554], [4.269, 9.571, 20.288], [7.765, 8.687, 23.929], [7.94, 0.934, 16.211], [2.177, 4.828, 14.951], [7.105, 10.379, 14.307], [9.421, 1.855, 18.166], [10.422, 5.349, 13.817], [2.52, 8.182, 14.851], [2.371, 0.331, 14.475], [0.021, 3.388, 15.676], [4.313, 1.016, 16.937], [0.447, 0.74, 16.452], [9.463, 4.524, 18.396], [6.511, 6.106, 13.874], [7.543, 1.46, 7.673], [2.496, 5.012, 11.75], [0.957, 2.223, 19.836], [4.329, 5.086, 13.641], [8.165, 3.339, 16.32]]}, "structure_after_r2SCAN": {"cell_angstrom": [10.5, 10.5, 29.0], "elements": "O Si O O O O Si O O O Si O O O Si O O Si O Si O Si O O O Si O Si Si O Si Si O O O O Si O O O O O Si O O O O O Si Si Si Si O O O O O O O O Si O O Si Si Si O O Si O Si O O Hf O Hf Hf Hf Hf O Hf O Hf Hf O O Hf O Hf O Hf O Hf O O Hf O O O Hf O Hf O O O O O O O O O O Hf O O O O O O O O O O O Hf Hf Hf O Hf O O Hf O O O O Hf O Hf O Hf O O O O Sr O O Ba O O Ba Ba O Ba Ba Ba O O Sr", "tags": "0101000010011010010001010111010000100011110111101101010110111110100100111122112212211212121122221111122122211221212221111222122111121211122221211111111111111111", "positions_angstrom": [[2.121, 7.28, 5.022], [6.721, 8.935, 9.712], [10.264, 1.556, 7.757], [3.423, 2.317, 13.947], [2.691, 8.242, 7.512], [8.355, 8.876, 6.577], [4.831, 10.38, 5.906], [0.05, 10.174, 5.796], [8.307, 9.894, 12.257], [6.27, 8.581, 8.145], [0.687, 0.964, 6.534], [2.657, 9.192, 10.665], [9.836, 0.995, 10.706], [10.127, 7.461, 5.393], [1.377, 8.21, 11.002], [0.096, 8.623, 7.809], [5.405, 4.219, 6.172], [5.539, 4.476, 9.672], [1.073, 3.748, 7.362], [0.381, 2.865, 8.516], [3.674, 9.359, 5.328], [8.214, 4.228, 8.42], [3.021, 3.514, 5.499], [7.323, 7.68, 10.52], [0.8, 4.905, 5.038], [0.47, 4.551, 14.948], [6.091, 1.815, 17.586], [2.759, 1.022, 13.237], [0.868, 6.426, 5.606], [8.166, 3.693, 6.948], [1.425, 3.586, 5.787], [3.498, 0.993, 8.129], [4.831, 1.484, 5.432], [4.603, 10.494, 7.498], [8.028, 9.95, 9.647], [6.742, 6.724, 6.415], [9.913, 8.779, 6.347], [4.023, 2.496, 7.731], [3.576, 0.826, 9.691], [1.249, 2.533, 9.823], [8.009, 3.867, 13.405], [6.302, 5.401, 10.815], [6.857, 8.356, 6.659], [4.223, 3.87, 10.209], [1.705, 7.339, 12.26], [9.56, 3.592, 9.115], [8.789, 5.627, 11.551], [1.055, 6.288, 7.225], [3.567, 3.86, 14.557], [7.718, 6.117, 10.461], [1.317, 7.613, 8.115], [9.174, 10.015, 10.982], [0.813, 2.128, 5.384], [10.451, 8.997, 10.831], [2.126, 0.716, 7.276], [3.966, 0.361, 12.266], [1.592, 1.528, 12.174], [6.137, 9.443, 5.663], [6.852, 3.528, 9.164], [1.404, 7.211, 9.654], [3.905, 10.183, 10.805], [10.237, 3.368, 11.812], [4.225, 3.721, 16.004], [5.452, 5.758, 6.785], [9.264, 4.427, 12.625], [3.242, 7.932, 5.994], [4.287, 6.706, 6.179], [5.384, 9.53, 10.436], [4.372, 2.923, 6.188], [5.309, 5.519, 8.392], [0.436, 2.048, 11.208], [8.197, 5.778, 8.937], [3.95, 1.824, 19.164], [7.662, 5.503, 18.423], [2.281, 3.094, 21.53], [4.032, 4.508, 22.016], [4.121, 5.178, 17.621], [9.348, 2.724, 19.392], [4.031, 9.755, 22.03], [5.786, 5.62, 21.736], [5.822, 8.385, 19.468], [9.28, 3.09, 21.534], [0.531, 4.505, 22.016], [2.262, 8.603, 19.113], [0.22, 5.732, 16.057], [2.281, 0.368, 21.734], [9.145, 8.402, 19.426], [4.03, 8.381, 23.502], [9.09, 7.621, 16.193], [7.528, 3.132, 23.489], [7.524, 0.451, 17.847], [5.967, 4.386, 17.949], [9.282, 1.839, 23.118], [2.281, 8.342, 21.546], [4.028, 3.136, 23.487], [0.532, 9.753, 22.03], [4.827, 9.02, 15.128], [4.393, 6.373, 15.965], [2.238, 4.109, 17.745], [0.652, 5.364, 18.11], [5.132, 6.936, 18.308], [7.533, 4.506, 22.02], [0.531, 5.94, 23.547], [7.452, 6.119, 16.496], [4.032, 0.697, 23.546], [5.779, 3.095, 21.532], [5.779, 8.343, 21.546], [0.551, 4.438, 19.886], [7.534, 4.216, 19.955], [0.532, 0.696, 23.548], [0.534, 3.134, 23.487], [7.527, 1.71, 19.638], [2.282, 7.087, 23.126], [4.038, 4.368, 19.775], [7.537, 5.939, 23.55], [9.281, 0.362, 21.739], [5.784, 0.368, 21.736], [2.248, 9.497, 17.429], [7.422, 8.101, 15.084], [8.853, 9.16, 17.529], [0.471, 9.216, 19.815], [9.283, 5.618, 21.732], [9.28, 8.339, 21.545], [4.032, 5.941, 23.546], [5.79, 2.827, 19.344], [7.53, 9.753, 22.032], [5.782, 1.844, 23.117], [7.498, 7.106, 19.602], [2.354, 2.931, 19.474], [7.538, 9.622, 19.833], [6.006, 9.362, 17.678], [2.282, 1.844, 23.116], [9.657, 6.827, 18.23], [2.28, 5.62, 21.731], [2.149, 6.716, 18.412], [-0.089, 8.5, 15.204], [5.765, 7.828, 16.327], [7.532, 0.694, 23.552], [9.283, 7.086, 23.126], [0.532, 8.381, 23.502], [5.783, 7.089, 23.127], [4.031, 9.278, 19.858], [7.527, 8.38, 23.503], [7.679, 0.67, 15.804], [2.062, 4.542, 14.556], [6.756, 10.132, 13.98], [9.158, 1.605, 17.729], [10.316, 5.212, 13.57], [2.343, 7.892, 14.871], [2.218, 0.022, 14.315], [-0.112, 3.12, 15.274], [4.036, 0.723, 16.646], [0.192, 0.416, 16.104], [9.236, 4.248, 17.97], [6.405, 5.826, 13.742], [7.526, 1.366, 7.756], [2.395, 4.892, 11.663], [0.697, 1.873, 19.382], [4.289, 4.707, 13.399], [8.014, 3.048, 15.941]]}, "run_times": ["melt and quench of 2 cells with the learned potential PET-MAD, 64 runs (160 atoms): 3,698 to 8,943 s each on 4 vCPUs (AMD EPYC, Intel Xeon).", "r²SCAN relaxation, 128 runs (160 atoms): 133 to 767 s each on 16 vCPUs (AMD EPYC, Intel Xeon).", "HSE06 single point, 4 runs (160 atoms): 456 to 1,087 s each on 16 vCPUs (AMD EPYC, Intel Xeon)."]}